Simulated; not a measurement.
{"formula": "La2ScIr4Si3", "space_group": "P-4m2", "property": "orbital make-up of the electronic states", "method": {"name": "r²SCAN, with Löwdin's projections of the states", "program": "our DFT code", "known_error": "In our tests on 61 crystals, our DFT code and VASP agreed within 0.05 eV on a centre and 1 point on a share nine times in ten, but another choice of orbitals often changes a share by 10 to 60% of itself, and typically moves a centre by 0.1 eV, or by 0.3 for an early metal's d and 0.7 for a metal's p."}, "notes": ["Our DFT code projects the states on free atoms' orbitals, made orthogonal by Löwdin's method, and our own script averages over energy, so counts and shares are approximate.", "A shell's centre is the mean energy of the middle 80% of its filled states, over all its element's atoms, and its marks are the means around their 10% and 90% points. Its count includes its share of the bonds, so a formally empty shell has one too.", "Energies are from the Fermi level, and states are counted down to −12 eV, or −17 for La 5d, Sc 3d and Si 3p. A shell may have gaps between its marks, so its centre is a mean and needn't be a level. Weight in a distant band can pull a mark far out, and the centre too.", "Densities of states are of both spins, and are converged to about 5%, except beside narrow peaks and in dips. Those at the Fermi level are averaged over about 0.1 eV, so beside a steep edge they take in its tail.", "The rest of the states lies in shells that aren't named, such as most elements' outer s, or in no orbital, as between the atoms. Most metals' empty p shells aren't projected on, so their neighbours' counts and shares take in part of that weight.", "The d shells of La and Sc are wide enough to take in part of the neighbours' states, so their weight in the filled states and at the Fermi level can be too high.", "The f shell of La is empty in the free atom, so its count is mixed in from other states, and its weight in the filled states and at the Fermi level depends much on the projection.", "These states are calculated without spin–orbit coupling, which would split Ir 5d."], "values": {"filled_shells": {"La 5d": {"electrons_per_atom": 2.2, "centre_eV": -2.94, "lower_mark_eV": -7.4, "upper_mark_eV": -0.3}, "La 4f": {"electrons_per_atom": 0.2, "centre_eV": -2.25, "lower_mark_eV": -4.8, "upper_mark_eV": -0.3}, "Sc 3d": {"electrons_per_atom": 1.9, "centre_eV": -2.63, "lower_mark_eV": -5.7, "upper_mark_eV": -0.3}, "Ir 5d": {"electrons_per_atom": 8.1, "centre_eV": -3.16, "lower_mark_eV": -5.3, "upper_mark_eV": -1.6}, "Si 3p": {"electrons_per_atom": 2.8, "centre_eV": -3.94, "lower_mark_eV": -6.4, "upper_mark_eV": -0.8}}, "states_at_the_fermi_level_per_eV_per_atom": 0.47, "mean_states_per_eV_per_atom_in_ranges_from_the_fermi_level": {"−1.5 to 0 eV": 0.46, "−0.3 to 0 eV": 0.63, "0 to 0.3 eV": 0.41, "0 to 1.5 eV": 0.56}, "shares_at_the_fermi_level_percent": {"Ir 5d": 25, "La 5d": 25, "Si 3p": 21, "Sc 3d": 11, "La 4f": 3, "the rest": 13}, "states_at_the_fermi_level_per_eV_per_atom_of_its_element": {"La 5d": 0.59, "La 4f": 0.081, "Sc 3d": 0.54, "Ir 5d": 0.3, "Si 3p": 0.33}}, "structure": {"cell": {"a": 4.158, "c": 10.644}, "sites": [["La", "2g", 0, 0.5, 0.2574], ["Sc", "1a", 0, 0, 0], ["Ir", "1c", 0.5, 0.5, 0.5], ["Ir", "1d", 0, 0, 0.5], ["Ir", "2g", 0, 0.5, 0.8506], ["Si", "1b", 0.5, 0.5, 0], ["Si", "2g", 0, 0.5, 0.6191]], "relaxed_in": "r²SCAN", "starting_structure": "a calculated one from the Alexandria database"}, "ground_state": {"method": "r²SCAN", "program": "our DFT code", "energy_above_hull_meV_per_atom": 38, "magnetic_order": "none"}, "notes_on_the_results": {"notes": ["Within 1.5 eV of the Fermi level the density of states, per eV and atom and averaged over about 0.1 eV, is highest (1.03) at +0.90 eV. It stays above half of that from +0.53 to +1.28 eV. Within 1.5 eV of the Fermi level it is lowest (0.25) at the upper end of that range."]}, "run_times": {"this_property": ["Our DFT code, r²SCAN single point with density of states (10 atoms, 324 k-points, 1,792-point k-mesh for the density of states): 27 s on 16 vCPUs (AMD EPYC)."]}}